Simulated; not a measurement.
{"formula": "Na2MgHfS4", "space_group": "P2/m", "property": "spin–orbit splittings at the band edges", "method": {"name": "r²SCAN with spin–orbit coupling", "program": "dft", "known_error": "In our tests on 11 semiconductors with no atom heavier than tellurium, r²SCAN's split-off energies were typically 5% under the measured ones (in Carrier and Wei, arXiv:cond-mat/0403409), while its gaps are usually too narrow, and its spin splittings have had only one test against measurement (Sakano et al., arXiv:1205.3005)."}, "notes": ["The bands, and so the gap, were made self-consistent with spin–orbit coupling, with no atom moved.", "The crystal has an inversion, which with time reversal keeps every level twofold, so no band's spins are split.", "The remaining notes are on the crystal's structure and ground state.", "The gap in r²SCAN is typically 20 to 30% too narrow, by our tests."], "structure": {"cell": {"a": 6.492, "b": 3.747, "c": 6.9, "beta": 108.17}, "sites": [["Na", "1a", 0, 0, 0], ["Na", "1e", 0.5, 0.5, 0], ["Mg", "1f", 0, 0.5, 0.5], ["Hf", "1g", 0.5, 0, 0.5], ["S", "2m", 0.2456, 0, 0.7138], ["S", "2n", 0.2679, 0.5, 0.2811]], "relaxed_in": "r²SCAN", "starting_structure": "a calculated one from the Alexandria database"}, "values": {"r²SCAN_gap_without_the_coupling_eV": 1.68, "r²SCAN_gap_with_the_coupling_eV": 1.65, "valence_top_at": "Γ", "conduction_bottom_at": "Γ", "valence_spin_splitting_meV": 0, "valence_spin_splitting_coefficient_α_eV_Å": 0, "conduction_spin_splitting_meV": 0, "conduction_spin_splitting_coefficient_α_eV_Å": 0}, "ground_state": {"method": "r²SCAN", "program": "dft", "energy_above_hull_meV_per_atom": 10, "magnetic_order": "none"}, "notes_on_the_results": {"notes": ["Without the coupling, neither edge is a threefold level that lies clear of the other bands, so no split-off energy is given."]}, "run_times": {"this_property": ["r²SCAN+SOC single point with band energies (8 atoms, 54 k-points, with a search for the band edges over many further k-points): 11 s on 16 vCPUs (Intel Xeon)."]}}